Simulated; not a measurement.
{"formula": "Ag2NiO3", "space_group": "P-3m1", "property": "optical response and colour of a metal", "method": {"name": "r²SCAN+U (U = 2.4 eV on Ni)", "program": "dft", "known_error": "In our tests on 21 metals, its reflectance near 633 nm missed the measured one by 4 percentage points in the median, but by 19 to 28 in copper, TiN and AuAl₂, and in an earlier test by 38 in VN."}, "notes": ["The spectrum is that of independent particles, without local fields or spin–orbit coupling. The free electrons' damping isn't calculated, but taken as 0.1 eV. The transitions between bands are smeared by 0.1 eV, and their lifetimes, which would smooth peaks and dips, are left out.", "A reflectance is a flat surface's at normal incidence, and the colour is that of its mirror reflection in daylight. They and ε are means over polarisations. The film is free-standing and has that mean ε, and the sunlight is AM1.5G. The sphere is far smaller than the wavelength, and a value for a range is a mean over photon energy. The dip is the lowest clear local minimum from 390 to 750 nm, and its place is only rough.", "r²SCAN+U puts the filled d bands of Ag too high, so any transitions from them begin too low, in a true metal by some tenths of an eV. These are the figures of the magnetic order that is given, and can change much with that order. The plasma energy and colour can be far off if the moments are false.", "The lowest plasmon is taken as the first energy at which ε₁ rises through zero with an ε₂ under 2, or under 5 if that zero is sharp. The strongest peak of energy loss can lie far higher.", "The remaining notes are on the crystal's structure and ground state.", "A non-collinear magnetic order, of which none was calculated, may be lower.", "r²SCAN+U can choose the wrong magnetic order, or give one to a crystal that really has none."], "caution": "The crystal's structure or ground state is in some doubt; see the notes after the results.", "structure": {"cell": {"a": 3.053, "c": 8.335}, "sites": [["Ag", "2d", "1/3", "2/3", 0.3219], ["Ni", "1a", 0, 0, 0], ["O", "1b", 0, 0, 0.5], ["O", "2d", "1/3", "2/3", 0.8746]], "relaxed_in": "r²SCAN+U (U = 2.4 eV on Ni)", "starting_structure": "a calculated one from the Open Quantum Materials Database"}, "values": {"unscreened_plasma_energy_of_free_electrons_eV": 3.94, "least_unscreened_plasma_energy_over_polarisations_eV": 3.85, "polarisation_of_plasmon_and_onset": "none, as they are those of the mean ε", "lowest_plasmon_eV": 2.5, "interband_onset_eV": null, "width_of_clear_window_above_plasmon_eV": 0.0, "reflectance_percent": {"450 nm": 6, "550 nm": 52, "633 nm": 74, "650 nm": 76}, "permittivity_at_633_nm": {"ε1": -4.6, "ε2": 2.1}, "dip_in_reflectance": {"wavelength_nm": 460, "reflectance_percent": 6}, "interband_ε2": {"0.5 eV": 55, "0.75 eV": 26, "1 eV": 14, "1.25 eV": 8.4, "1.5 eV": 5.3, "2 eV": 1.7, "3 eV": 1.6, "5 eV": 3.4}, "plasmonic_quality_−ε1/ε2_at_633_nm": 2.2, "colour_CIELAB": {"L*": 77, "a*": 9, "b*": 71, "C*": 71}, "sunlight_absorbed_by_an_opaque_piece_percent": 37, "daylight_through_a_10_nm_film_percent": 83, "width_of_hyperbolic_range_eV": 0.0, "absorption_of_a_small_sphere_in_water_um2_per_um3": {"400 to 700 nm": 43, "700 to 1350 nm": 8.0}, "mean_interband_ε2_from_800_to_2500_nm": 19}, "ground_state": {"method": "r²SCAN+U", "program": "dft", "energy_above_hull_meV_per_atom": 127, "magnetic_order": "ferrimagnetic"}, "notes_on_the_results": {"notes": ["The free electrons' plasma energy is 3.94 eV (3.9 across c and 4.1 along c). With the transitions between bands, the lowest plasmon lies at 2.50 eV, where the mean ε₁ rises through zero and ε₂, with the free electrons' part, is 1.1. By axis, the lowest plasmons are: 2.44 eV across c and 2.60 eV along c.", "Up to 8 eV, the mean ε₂ of the transitions between bands has a local peak of 5.5 at 3.6 eV. It is already over 1 at 0.3 eV, the lowest energy that is looked at, so no onset is given. It is over 1 at the plasmon, so no clear window, in which it would stay under 1, opens there.", "At 633 nm, depending on the polarisation, it reflects 75% across c and 72% along c, a contrast of 2 points by the unrounded values.", "Between 0.5 and 5 eV, a small sphere of it in water absorbs with its most prominent peak at 2.03 eV, where its cross-section for each volume is 117 μm² per μm³ and ε is −3.2 + 1.4i for the polarisation that absorbs most. The sphere's plasmon needs ε₁ near −3.5 and a small ε₂.", "From 4.13 eV to 4.35 eV, ε₁ is negative for one polarisation and positive for another, and that is the widest of several such stretches. But to count as hyperbolic it has to be larger in size than ε₂ in both, and no such range is 0.05 eV wide. Within that stretch it comes nearest at 4.24 eV, where ε is 0.78 + 4.1i across c and −0.42 + 4.6i along c.", "The remaining notes are on the crystal's structure and ground state.", "The crystal comes out as a metal with its U, which suits insulators: a U favours moments, and an order of charges or orbitals that would open a gap can be missed."]}, "run_times": {"this_property": ["r²SCAN+U single point with independent-particle optics (6 atoms, 1,764 k-points, 882-point k-mesh for the optics, 66 bands, k·p interpolation between the k-points, spin-polarised): 73 s on 4 vCPUs (AMD EPYC)."]}}